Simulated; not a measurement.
{"formula": "Pb2NpO5", "space_group": "Immm", "property": "Bader charges", "method": {"name": "r²SCAN+U (U = 1 eV on Np), with Bader's analysis of the density", "program": "our DFT code", "known_error": "In our tests on over 100 crystals, our DFT code's and VASP's mean charges of an element differed by 0.01 e in the median, and by about 0.3 e at most, in perchlorates, where our DFT code's match a calculation with all the electrons."}, "notes": ["A Bader charge is not an oxidation state: in a salt it's usually smaller, and in an alloy it also counts how the atoms share the space.", "Our own script averages the atoms' charges, and gives any maximum of the density on a bond between two like atoms of a non-metal or metalloid to those atoms.", "The values leave out spin–orbit coupling.", "The remaining notes are on the crystal's structure and ground state.", "The ground state's moments on neptunium are the spins alone, without the orbital moments that spin–orbit coupling brings. The real moments on neptunium, and their order, may be quite different, or they may vanish.", "With spin–orbit coupling a gap in r²SCAN+U is usually too narrow, so it needn't be nearer the real one than the gap without.", "r²SCAN+U can choose the wrong magnetic order, or give one to a crystal that really has none."], "structure": {"cell": {"a": 4.24, "b": 5.873, "c": 10.538}, "sites": [["Pb", "4i", 0, 0, 0.3289], ["Np", "2a", 0, 0, 0], ["O", "2b", 0, 0.5, 0.5], ["O", "8l", 0, 0.2354, 0.1433]], "relaxed_in": "r²SCAN+U (U = 1 eV on Np)", "starting_structure": "a calculated one from the Alexandria database"}, "values": {"mean_charges_e": {"Pb": 1.43, "Np": 2.81, "O": -1.13}, "mean_basin_volumes_Å3": {"Pb": 22.2, "Np": 14.1, "O": 14.6}}, "ground_state": {"method": "r²SCAN+U", "program": "our DFT code", "energy_above_hull_meV_per_atom": 6, "magnetic_order": "antiferromagnetic"}, "run_times": {"this_property": ["Our DFT code, r²SCAN+U single point with Bader charges (16 atoms, 216 k-points, spin-polarised): 34 s on 16 vCPUs (Intel Xeon)."]}}